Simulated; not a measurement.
{"material": "amorphous LaTaO₄ on Si", "family": "amorphous insulators on silicon, germanium and other cubic channels", "design": {"channel": "Si", "host": "La", "guest": "Ta", "share": 0.5, "nitrogen": 0}, "what": "one periodic stack of amorphous LaTaO₄ and Si(001), with two interfaces", "formula": "La17Ta17O84Si88", "method": "A stack is periodic, with two abrupt interfaces on Si(001), and has no native oxide, interlayer, hydrogen or fixed charge. The insulator has just enough extra anions to take the electrons of the faces' cut bonds. The insulator was melted and quenched between the faces by the learned potential PET-MAD, with every mass set to 25 u, under restraints that keep the channel whole, its back bonds free of anions, the anions apart and the film unpolarised. Then r²SCAN relaxed it for up to about eight steps at one k-point, with the channel's inner planes held, and lined up the two sides by the potentials at their atoms. The insulator's edges are medians over 6 cells of the glass alone, which PET-MAD quenched and r²SCAN relaxed. They are from PBE0 with 1/ε∞ of exact exchange, in one snapshot of PET-MAD's zero-point and 300 K vibrations. The channel's edges are HSE06's at r²SCAN's lattice, with the valence edge raised as spin–orbit coupling raises r²SCAN's. The code is our DFT code, but for the channel's lattice and spin–orbit shift and the glass's ε∞, which are VASP's.", "check_against_measurements": {"summary": "This method failed its check, against internal photoemission from one group on 12 channels and photoemission from seven groups on silicon. Between channels, a change in the insulator's conduction edge over the channel's valence edge was 0.68 eV off (root mean square), where 0.5 was allowed and predicting no change gives 0.70. A change of insulator was 0.69 eV off for electrons, against 0.64, and 0.87 for holes, against 0.92. Without silica, both were about twice as far off as predicting no change. Against internal photoemission, the conduction edges of insulators other than silica lay 0.5 eV too low on silicon, on average, and 0.5 eV too high on germanium. Barriers for holes were 0.7 eV too high on average, and Al₂O₃'s and HfO₂'s on silicon 0.9 to 2.3 eV too high. Nine of the alloy channels weren't compared, SiGe among them. The channel's gap, which the barrier for electrons subtracts, is unchecked, as are the density, the permittivity and the bonds.", "properties": {}}, "caveats": ["The potential feels no long-range field, and it sets where the ions near the interface end up, and so the interface's dipole. Melting eight pairs again in r²SCAN moved their mean barriers by up to 0.7 eV, and the standard errors leave that out.", "A stack has a gap if r²SCAN gives it over 0.3 eV at its one k-point. The others are averaged in, and the mean is unsound if they are the majority.", "By our own rule, a cell is partly crystallised if its cations' strongest Bragg peak is over half a perfect crystal's. Glassy ones have 0.15 to 0.4 of it, and some lie between.", "The hybrid's gaps of these glasses can miss those of real films by about 2 eV either way. Silica's is 9.9 eV against a measured 8.9 (Afanas'ev and Stesmans, 2000)."], "against_photoemission": "This very pair wasn't compared. In the check's AlLaO₃ on Si, the insulator's conduction edge over the channel's valence edge is within 0.1 eV of one group's measured value, and the barrier for holes is 0.36 eV above what follows from that group's gap of the insulator. In the check's LaLuO₃ on Si, the insulator's conduction edge over the channel's valence edge is 0.12 eV below one group's measured value, and the barrier for holes is 0.21 eV above what follows from that group's gap of the insulator. In the check's LaScO₃ on Si, the insulator's conduction edge over the channel's valence edge is 0.18 eV below one group's measured value, and the barrier for holes is within 0.1 eV of what follows from that group's gap of the insulator. In the check's Ta₂O₅ on Si, the barrier for holes is 0.53 eV above one group's measured value. This design may miss by another amount.", "this_stack": {"electron_barrier_ev": 1.607, "hole_barrier_ev": 3.073, "r2scan_gap_at_one_k_point_ev": 1.216}, "mean_of_all_stacks": {"electron_barrier_ev": 1.59, "hole_barrier_ev": 3.091, "percent_with_a_gap": 90.0}, "partly_crystallised": false, "strongest_bragg_peak_of_the_cations": 0.322, "mean_atom_of_the_channel_faces": {"bonds_to_insulator_anions": 2.0, "bonds_to_insulator_cations": 0.0, "bonds_along_the_face": 0.0, "share_with_under_four_bonds": 0.0}, "largest_force_left_ev_angstrom": 0.725, "quench_ps": 13.8, "structure_from_learned_potential": {"lattice_angstrom": [[10.88, 0.0, 0.0], [0.0, 10.88, 0.0], [0.0, 0.0, 31.524]], "sites_fractional": [["Si", 0.9884, 0.9788, 0.4273], ["Si", 0.2707, 0.276, 0.4381], ["Si", 0.9369, 0.4635, 0.4282], ["Si", 0.2399, 0.7344, 0.4367], ["Si", 0.5393, 0.0527, 0.4377], ["Si", 0.7464, 0.251, 0.4209], ["Si", 0.4656, 0.4997, 0.4338], ["Si", 0.7729, 0.7805, 0.4349], ["Si", 0.1155, 0.374, 0.3942], ["Si", 0.3781, 0.1324, 0.3929], ["Si", 0.1265, 0.8638, 0.389], ["Si", 0.3692, 0.6339, 0.3874], ["Si", 0.6143, 0.3887, 0.3889], ["Si", 0.8786, 0.1204, 0.3843], ["Si", 0.6265, 0.889, 0.3937], ["Si", 0.8607, 0.6281, 0.3876], ["Si", 0.0049, 0.2512, 0.3453], ["Si", 0.2538, 0.0002, 0.3483], ["Si", 0.9986, 0.7439, 0.3452], ["Si", 0.2433, 0.4988, 0.3473], ["Si", 0.4964, 0.2534, 0.3459], ["Si", 0.7478, 0.9975, 0.3443], ["Si", 0.504, 0.758, 0.3477], ["Si", 0.7434, 0.5022, 0.3441], ["Si", 0.125, 0.125, 0.302], ["Si", 0.375, 0.375, 0.302], ["Si", 0.125, 0.625, 0.302], ["Si", 0.375, 0.875, 0.302], ["Si", 0.625, 0.125, 0.302], ["Si", 0.875, 0.375, 0.302], ["Si", 0.625, 0.625, 0.302], ["Si", 0.875, 0.875, 0.302], ["Si", 0.0, 0.0, 0.2588], ["Si", 0.25, 0.25, 0.2588], ["Si", 0.0, 0.5, 0.2588], ["Si", 0.25, 0.75, 0.2588], ["Si", 0.5, 0.0, 0.2588], ["Si", 0.75, 0.25, 0.2588], ["Si", 0.5, 0.5, 0.2588], ["Si", 0.75, 0.75, 0.2588], ["Si", 0.125, 0.375, 0.2157], ["Si", 0.375, 0.125, 0.2157], ["Si", 0.125, 0.875, 0.2157], ["Si", 0.375, 0.625, 0.2157], ["Si", 0.625, 0.375, 0.2157], ["Si", 0.875, 0.125, 0.2157], ["Si", 0.625, 0.875, 0.2157], ["Si", 0.875, 0.625, 0.2157], ["Si", 0.0, 0.25, 0.1726], ["Si", 0.25, 0.0, 0.1726], ["Si", 0.0, 0.75, 0.1726], ["Si", 0.25, 0.5, 0.1726], ["Si", 0.5, 0.25, 0.1726], ["Si", 0.75, 0.0, 0.1726], ["Si", 0.5, 0.75, 0.1726], ["Si", 0.75, 0.5, 0.1726], ["Si", 0.125, 0.125, 0.1294], ["Si", 0.375, 0.375, 0.1294], ["Si", 0.125, 0.625, 0.1294], ["Si", 0.375, 0.875, 0.1294], ["Si", 0.625, 0.125, 0.1294], ["Si", 0.875, 0.375, 0.1294], ["Si", 0.625, 0.625, 0.1294], ["Si", 0.875, 0.875, 0.1294], ["Si", 0.0012, 0.9991, 0.085], ["Si", 0.254, 0.2506, 0.0849], ["Si", 0.9995, 0.5, 0.0855], ["Si", 0.2573, 0.7465, 0.0855], ["Si", 0.5017, 0.9963, 0.0856], ["Si", 0.7537, 0.2472, 0.0836], ["Si", 0.5007, 0.4921, 0.0847], ["Si", 0.755, 0.7492, 0.0866], ["Si", 0.127, 0.3781, 0.0421], ["Si", 0.3812, 0.1224, 0.0413], ["Si", 0.1359, 0.8779, 0.0436], ["Si", 0.3755, 0.614, 0.0408], ["Si", 0.6249, 0.3677, 0.039], ["Si", 0.8799, 0.1207, 0.0384], ["Si", 0.6296, 0.869, 0.0433], ["Si", 0.8786, 0.6286, 0.0415], ["Si", 0.0216, 0.2416, 0.9974], ["Si", 0.2321, 0.0254, 0.9982], ["Si", 0.0351, 0.734, 0.002], ["Si", 0.2288, 0.5147, 0.9943], ["Si", 0.5289, 0.211, 0.9945], ["Si", 0.7432, 0.9973, 0.9968], ["Si", 0.5215, 0.7242, 0.0022], ["Si", 0.7302, 0.5213, 0.0004], ["O", 0.3659, 0.3855, 0.8767], ["O", 0.1573, 0.9544, 0.6945], ["O", 0.1144, 0.9184, 0.5577], ["Ta", 0.1963, 0.317, 0.5504], ["La", 0.6921, 0.14, 0.9033], ["Ta", 0.133, 0.789, 0.6898], ["O", 0.3409, 0.15, 0.8537], ["O", 0.8313, 0.6408, 0.816], ["Ta", 0.0146, 0.0818, 0.8321], ["O", 0.953, 0.5478, 0.4708], ["O", 0.1149, 0.066, 0.8809], ["O", 0.9281, 0.2712, 0.6491], ["La", 0.2936, 0.0269, 0.5168], ["La", 0.0942, 0.3939, 0.774], ["O", 0.0418, 0.3908, 0.5258], ["O", 0.0853, 0.4396, 0.8849], ["O", 0.6543, 0.1536, 0.4471], ["Ta", 0.0912, 0.3072, 0.6611], ["O", 0.8308, 0.5136, 0.6464], ["O", 0.7876, 0.9405, 0.9505], ["O", 0.1327, 0.1406, 0.9857], ["O", 0.5791, 0.9777, 0.8799], ["O", 0.6618, 0.4248, 0.7911], ["O", 0.4759, 0.2342, 0.9475], ["Ta", 0.3387, 0.6481, 0.517], ["O", 0.8524, 0.9371, 0.6544], ["O", 0.3121, 0.7954, 0.4796], ["La", 0.5167, 0.7668, 0.8946], ["La", 0.2892, 0.1008, 0.7373], ["La", 0.1798, 0.8619, 0.8976], ["O", 0.4393, 0.5542, 0.7473], ["O", 0.0674, 0.0348, 0.4666], ["O", 0.7202, 0.7402, 0.8983], ["O", 0.2781, 0.9956, 0.9504], ["O", 0.7187, 0.7253, 0.478], ["O", 0.6703, 0.1006, 0.6411], ["Ta", 0.851, 0.4164, 0.6981], ["Ta", 0.756, 0.9882, 0.6094], ["La", 0.7679, 0.2233, 0.7982], ["O", 0.6441, 0.11, 0.9827], ["O", 0.3688, 0.8857, 0.854], ["O", 0.8918, 0.0069, 0.7871], ["Ta", 0.9222, 0.444, 0.9153], ["O", 0.4117, 0.8126, 0.7187], ["La", 0.4366, 0.3673, 0.8018], ["O", 0.9873, 0.3063, 0.9518], ["O", 0.439, 0.711, 0.5576], ["O", 0.2634, 0.2936, 0.7702], ["O", 0.9582, 0.8086, 0.716], ["O", 0.948, 0.6417, 0.5483], ["O", 0.6265, 0.6232, 0.9849], ["O", 0.125, 0.1612, 0.5536], ["O", 0.8814, 0.885, 0.4481], ["Ta", 0.869, 0.7928, 0.9155], ["O", 0.4517, 0.0736, 0.6725], ["O", 0.5651, 0.6779, 0.6598], ["O", 0.0974, 0.2025, 0.7095], ["Ta", 0.0705, 0.5563, 0.5141], ["O", 0.3549, 0.2602, 0.5685], ["O", 0.7994, 0.1184, 0.5706], ["O", 0.2554, 0.2187, 0.6521], ["O", 0.1786, 0.6206, 0.4657], ["O", 0.4899, 0.2408, 0.7364], ["O", 0.6987, 0.3343, 0.6854], ["O", 0.2444, 0.2368, 0.4873], ["La", 0.688, 0.6779, 0.5464], ["O", 0.2514, 0.5198, 0.8201], ["Ta", 0.2485, 0.5063, 0.8816], ["La", 0.8096, 0.715, 0.6747], ["O", 0.0132, 0.2434, 0.8151], ["O", 0.4392, 0.0053, 0.7814], ["O", 0.9473, 0.8685, 0.871], ["O", 0.5232, 0.2787, 0.6348], ["O", 0.8211, 0.5533, 0.7315], ["Ta", 0.0315, 0.7802, 0.5775], ["Ta", 0.6881, 0.5942, 0.7915], ["O", 0.2585, 0.7458, 0.6514], ["O", 0.8239, 0.3728, 0.8772], ["O", 0.3838, 0.0229, 0.5892], ["O", 0.4594, 0.7896, 0.9625], ["La", 0.729, 0.3381, 0.6043], ["O", 0.6853, 0.4879, 0.5628], ["O", 0.6589, 0.7146, 0.7436], ["O", 0.1291, 0.6264, 0.9844], ["O", 0.3734, 0.3848, 0.4412], ["O", 0.8937, 0.305, 0.7427], ["O", 0.1445, 0.7672, 0.8318], ["O", 0.8481, 0.1136, 0.8589], ["O", 0.475, 0.0205, 0.4822], ["La", 0.9589, 0.0551, 0.5288], ["O", 0.0495, 0.4455, 0.6939], ["O", 0.93, 0.6233, 0.9115], ["O", 0.1695, 0.713, 0.7416], ["O", 0.1412, 0.3707, 0.6047], ["O", 0.7144, 0.1136, 0.7275], ["La", 0.2699, 0.2122, 0.9188], ["O", 0.2584, 0.4538, 0.9484], ["Ta", 0.509, 0.6791, 0.7157], ["La", 0.3178, 0.7304, 0.7983], ["La", 0.4308, 0.8464, 0.6304], ["O", 0.6437, 0.8602, 0.5989], ["O", 0.0027, 0.8123, 0.959], ["La", 0.9754, 0.7932, 0.7939], ["O", 0.1704, 0.6897, 0.5472], ["O", 0.5814, 0.1826, 0.8345], ["O", 0.4618, 0.5736, 0.4809], ["O", 0.5544, 0.6466, 0.8235], ["O", 0.1234, 0.0174, 0.7891], ["O", 0.8805, 0.8701, 0.5686], ["O", 0.3076, 0.6638, 0.8916], ["La", 0.9385, 0.0495, 0.7173], ["Ta", 0.3931, 0.1732, 0.6218], ["O", 0.8461, 0.3477, 0.4441], ["Ta", 0.5938, 0.1862, 0.6945], ["Ta", 0.4595, 0.0392, 0.8382], ["O", 0.7974, 0.4626, 0.9594], ["O", 0.0211, 0.7483, 0.6358], ["O", 0.255, 0.4878, 0.5282]]}, "structure_after_r2scan": {"lattice_angstrom": [[10.88, 0.0, 0.0], [0.0, 10.88, 0.0], [0.0, 0.0, 31.524]], "sites_fractional": [["Si", 0.99, 0.9749, 0.4275], ["Si", 0.271, 0.2748, 0.4353], ["Si", 0.9371, 0.4627, 0.4279], ["Si", 0.2435, 0.7315, 0.4334], ["Si", 0.5412, 0.0523, 0.4364], ["Si", 0.7476, 0.2499, 0.4208], ["Si", 0.4689, 0.492, 0.4283], ["Si", 0.7743, 0.7788, 0.4327], ["Si", 0.1149, 0.3741, 0.394], ["Si", 0.3788, 0.1305, 0.392], ["Si", 0.1274, 0.8634, 0.3882], ["Si", 0.3717, 0.6313, 0.3846], ["Si", 0.6182, 0.3848, 0.3867], ["Si", 0.8806, 0.1191, 0.3852], ["Si", 0.6281, 0.8894, 0.3932], ["Si", 0.8623, 0.6263, 0.3868], ["Si", 0.0041, 0.2505, 0.3452], ["Si", 0.2544, 0.9995, 0.3475], ["Si", 0.999, 0.7432, 0.3446], ["Si", 0.2422, 0.4972, 0.3462], ["Si", 0.4966, 0.2519, 0.3449], ["Si", 0.7491, 0.9985, 0.3442], ["Si", 0.5059, 0.7591, 0.3466], ["Si", 0.745, 0.5021, 0.3431], ["Si", 0.125, 0.125, 0.302], ["Si", 0.375, 0.375, 0.302], ["Si", 0.125, 0.625, 0.302], ["Si", 0.375, 0.875, 0.302], ["Si", 0.625, 0.125, 0.302], ["Si", 0.875, 0.375, 0.302], ["Si", 0.625, 0.625, 0.302], ["Si", 0.875, 0.875, 0.302], ["Si", 0.0, 0.0, 0.2588], ["Si", 0.25, 0.25, 0.2588], ["Si", 0.0, 0.5, 0.2588], ["Si", 0.25, 0.75, 0.2588], ["Si", 0.5, 0.0, 0.2588], ["Si", 0.75, 0.25, 0.2588], ["Si", 0.5, 0.5, 0.2588], ["Si", 0.75, 0.75, 0.2588], ["Si", 0.125, 0.375, 0.2157], ["Si", 0.375, 0.125, 0.2157], ["Si", 0.125, 0.875, 0.2157], ["Si", 0.375, 0.625, 0.2157], ["Si", 0.625, 0.375, 0.2157], ["Si", 0.875, 0.125, 0.2157], ["Si", 0.625, 0.875, 0.2157], ["Si", 0.875, 0.625, 0.2157], ["Si", 0.0, 0.25, 0.1726], ["Si", 0.25, 0.0, 0.1726], ["Si", 0.0, 0.75, 0.1726], ["Si", 0.25, 0.5, 0.1726], ["Si", 0.5, 0.25, 0.1726], ["Si", 0.75, 0.0, 0.1726], ["Si", 0.5, 0.75, 0.1726], ["Si", 0.75, 0.5, 0.1726], ["Si", 0.125, 0.125, 0.1294], ["Si", 0.375, 0.375, 0.1294], ["Si", 0.125, 0.625, 0.1294], ["Si", 0.375, 0.875, 0.1294], ["Si", 0.625, 0.125, 0.1294], ["Si", 0.875, 0.375, 0.1294], ["Si", 0.625, 0.625, 0.1294], ["Si", 0.875, 0.875, 0.1294], ["Si", 0.0009, 0.9985, 0.0856], ["Si", 0.2539, 0.2498, 0.0854], ["Si", 0.9986, 0.5017, 0.0862], ["Si", 0.2558, 0.7473, 0.0859], ["Si", 0.5002, 0.9969, 0.0864], ["Si", 0.7525, 0.2467, 0.085], ["Si", 0.4983, 0.4934, 0.0861], ["Si", 0.7534, 0.7511, 0.0871], ["Si", 0.1249, 0.3769, 0.0439], ["Si", 0.3787, 0.1199, 0.0416], ["Si", 0.1332, 0.8765, 0.0436], ["Si", 0.3738, 0.6144, 0.0421], ["Si", 0.6198, 0.3661, 0.0424], ["Si", 0.8758, 0.1184, 0.0402], ["Si", 0.6243, 0.8692, 0.0443], ["Si", 0.877, 0.6303, 0.0426], ["Si", 0.0184, 0.2378, 0.001], ["Si", 0.2295, 0.0228, 0.9982], ["Si", 0.0313, 0.7349, 0.0016], ["Si", 0.2257, 0.515, 0.9972], ["Si", 0.5272, 0.2127, 0.9967], ["Si", 0.735, 0.9996, 0.999], ["Si", 0.5207, 0.7217, 0.0033], ["Si", 0.7265, 0.5182, 0.0056], ["O", 0.3567, 0.3959, 0.88], ["O", 0.1516, 0.9399, 0.7009], ["O", 0.1279, 0.9123, 0.5566], ["Ta", 0.2088, 0.3113, 0.5479], ["La", 0.6908, 0.1674, 0.9006], ["Ta", 0.1308, 0.7748, 0.6929], ["O", 0.3256, 0.1582, 0.8581], ["O", 0.7986, 0.6446, 0.8136], ["Ta", 0.9969, 0.1119, 0.8262], ["O", 0.9545, 0.5479, 0.4707], ["O", 0.0841, 0.0712, 0.8751], ["O", 0.9382, 0.2482, 0.6367], ["La", 0.2955, 0.0266, 0.5129], ["La", 0.1, 0.3775, 0.7645], ["O", 0.0517, 0.3863, 0.5238], ["O", 0.0715, 0.4467, 0.8932], ["O", 0.654, 0.155, 0.4473], ["Ta", 0.0904, 0.2996, 0.6521], ["O", 0.8167, 0.5194, 0.6446], ["O", 0.7798, 0.9319, 0.9551], ["O", 0.1304, 0.1394, 0.9884], ["O", 0.5673, 0.9906, 0.8824], ["O", 0.6432, 0.421, 0.7907], ["O", 0.4719, 0.2429, 0.9503], ["Ta", 0.348, 0.6353, 0.5102], ["O", 0.8395, 0.9309, 0.6512], ["O", 0.3197, 0.7889, 0.4762], ["La", 0.4981, 0.7761, 0.894], ["La", 0.2926, 0.0871, 0.7395], ["La", 0.15, 0.8768, 0.8957], ["O", 0.4205, 0.5638, 0.7457], ["O", 0.0684, 0.0277, 0.4677], ["O", 0.697, 0.7391, 0.8993], ["O", 0.2676, 0.9977, 0.949], ["O", 0.7184, 0.7207, 0.4752], ["O", 0.6285, 0.0616, 0.632], ["Ta", 0.846, 0.4143, 0.6942], ["Ta", 0.7445, 0.9679, 0.6049], ["La", 0.7167, 0.1981, 0.7848], ["O", 0.6416, 0.1142, 0.9831], ["O", 0.356, 0.8964, 0.8502], ["O", 0.8843, 0.0109, 0.7822], ["Ta", 0.9076, 0.437, 0.9215], ["O", 0.3879, 0.8277, 0.7418], ["La", 0.4284, 0.3673, 0.8078], ["O", 0.9825, 0.2977, 0.955], ["O", 0.4498, 0.6848, 0.5527], ["O", 0.2793, 0.2879, 0.767], ["O", 0.9486, 0.7987, 0.7149], ["O", 0.9601, 0.6326, 0.5487], ["O", 0.6277, 0.6213, 0.9877], ["O", 0.1267, 0.1617, 0.5525], ["O", 0.8837, 0.8801, 0.4477], ["Ta", 0.845, 0.7859, 0.9201], ["O", 0.4324, 0.0826, 0.6756], ["O", 0.5531, 0.7132, 0.6633], ["O", 0.1104, 0.211, 0.7034], ["Ta", 0.0785, 0.55, 0.512], ["O", 0.3634, 0.239, 0.5627], ["O", 0.7924, 0.1035, 0.5689], ["O", 0.2351, 0.1868, 0.6372], ["O", 0.185, 0.6154, 0.4628], ["O", 0.5282, 0.2473, 0.736], ["O", 0.7084, 0.3149, 0.6747], ["O", 0.2448, 0.2335, 0.4845], ["La", 0.7226, 0.6572, 0.5419], ["O", 0.2244, 0.5103, 0.8222], ["Ta", 0.231, 0.5095, 0.8836], ["La", 0.7835, 0.7123, 0.6773], ["O", 0.0093, 0.2785, 0.8187], ["O", 0.4658, 0.0454, 0.7845], ["O", 0.9207, 0.853, 0.8744], ["O", 0.5162, 0.2671, 0.6312], ["O", 0.7966, 0.5404, 0.7292], ["Ta", 0.044, 0.7749, 0.5761], ["Ta", 0.6575, 0.5913, 0.7895], ["O", 0.2855, 0.737, 0.6649], ["O", 0.8055, 0.3633, 0.8854], ["O", 0.3858, 0.0016, 0.5858], ["O", 0.4556, 0.7822, 0.963], ["La", 0.7228, 0.3173, 0.5977], ["O", 0.6939, 0.4657, 0.5557], ["O", 0.6294, 0.7137, 0.7428], ["O", 0.1257, 0.6251, 0.9868], ["O", 0.3771, 0.3797, 0.4398], ["O", 0.8829, 0.2903, 0.7366], ["O", 0.1182, 0.8002, 0.8273], ["O", 0.8253, 0.1276, 0.8479], ["O", 0.4791, 0.0166, 0.4812], ["La", 0.9637, 0.0492, 0.53], ["O", 0.0316, 0.4369, 0.6859], ["O", 0.8991, 0.6146, 0.9202], ["O", 0.1506, 0.6841, 0.7424], ["O", 0.1624, 0.381, 0.6012], ["O", 0.7129, 0.0912, 0.7151], ["La", 0.2693, 0.2254, 0.9237], ["O", 0.2576, 0.4565, 0.951], ["Ta", 0.4694, 0.7011, 0.717], ["La", 0.2916, 0.7175, 0.8024], ["La", 0.4301, 0.8068, 0.6133], ["O", 0.6516, 0.8266, 0.5911], ["O", 0.0002, 0.8094, 0.9578], ["La", 0.9399, 0.7975, 0.7949], ["O", 0.1814, 0.6809, 0.5453], ["O", 0.5669, 0.2057, 0.841], ["O", 0.4716, 0.5666, 0.4749], ["O", 0.5275, 0.6353, 0.8251], ["O", 0.1076, 0.0697, 0.7803], ["O", 0.8917, 0.8611, 0.5669], ["O", 0.2794, 0.6741, 0.8881], ["La", 0.9468, 0.0505, 0.7134], ["Ta", 0.3901, 0.1499, 0.6185], ["O", 0.8449, 0.3491, 0.4444], ["Ta", 0.5894, 0.1789, 0.6877], ["Ta", 0.4482, 0.0498, 0.8425], ["O", 0.789, 0.4412, 0.9676], ["O", 0.048, 0.7485, 0.6346], ["O", 0.2649, 0.4794, 0.523]]}, "definitions": "The barrier for holes is the channel's valence edge less the insulator's, and that for electrons is the insulator's conduction edge less the channel's. By our own rule, the glass's valence edge passes over one filled level for every 20 anions, which in oxides usually puts it 0.2 to 0.7 eV under the highest, and with nitrogen can put it further. Its conduction edge passes over up to as many empty levels that are spread over fewer than ten atoms.", "run_times": ["r²SCAN and HSE06 on the channel's crystal in our DFT code (8 atoms): 26 s on 16 vCPUs (Intel Xeon).", "melt, quench and vibrations of the glass with PET-MAD, 6 runs (96 atoms): 707 to 2,110 s each on 4 vCPUs (AMD EPYC, Intel Xeon).", "r²SCAN relaxation of the glass in our DFT code, 6 runs (96 atoms): 249 to 568 s each on 16 vCPUs (AMD EPYC).", "levels of the glass in our DFT code, once with HSE06 and twice with dielectric-dependent PBE0, 6 runs (96 atoms): 239 to 573 s each on 16 vCPUs (AMD EPYC, Intel Xeon).", "melt and quench of the insulator on the channel with PET-MAD, 10 runs (206 atoms): 487 to 2,419 s each on 16 vCPUs (AMD EPYC, Intel Xeon).", "r²SCAN relaxation of the stack in our DFT code, 10 runs (206 atoms): 146 to 783 s each on 16 vCPUs (AMD EPYC, Intel Xeon)."]}